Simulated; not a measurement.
{"formula": "C7H10N2", "space_group": "P2_1/c", "property": "electric field gradients and quadrupole couplings", "method": {"name": "r²SCAN+rVV10", "program": "dft", "known_error": "In our tests on 74 crystals, 83 quadrupole couplings of various elements lay typically 10% from the measured ones, and within 25% four times in five, though small ones can be far off."}, "notes": ["The gradients are for atoms at rest. Vzz is the tensor's principal value of largest size. A coupling is the size of eQVzz/h, for the isotope's tabulated quadrupole moment Q (Stone, IAEA, INDC(NDS)-0833, 2021). A site's number counts its element's sites in the structure's order.", "Our tests had no ²H, and no ¹⁴N in a molecule. Where water or a CH₃, NH₃ or NH₄ group turns, a measured coupling is an average, and can be far smaller.", "The remaining notes are on the crystal's structure and ground state.", "In a crystal of molecules, the gap in r²SCAN+rVV10 was typically 35 to 45% narrower than by G₀W₀ in our tests."], "caution": "Some of these results are doubtful; see the notes after them.", "values": {"sites": {"C1": {"Vzz_1e21_V_per_m2": 0.49, "asymmetry": 0.84}, "C2": {"Vzz_1e21_V_per_m2": 2.13, "asymmetry": 0.41}, "C3": {"Vzz_1e21_V_per_m2": 1.89, "asymmetry": 0.55}, "C4": {"Vzz_1e21_V_per_m2": 2.63, "asymmetry": 0.1}, "C5": {"Vzz_1e21_V_per_m2": -2.23, "asymmetry": 0.26}, "C6": {"Vzz_1e21_V_per_m2": 1.86, "asymmetry": 0.42}, "C7": {"Vzz_1e21_V_per_m2": -2.39, "asymmetry": 0.36}, "H1": {"Vzz_1e21_V_per_m2": 2.81, "asymmetry": 0.03, "isotope": "2H", "quadrupole_coupling_size_MHz": 0.194, "highest_NQR_line_MHz": 0.147}, "H2": {"Vzz_1e21_V_per_m2": 2.94, "asymmetry": 0.08, "isotope": "2H", "quadrupole_coupling_size_MHz": 0.204, "highest_NQR_line_MHz": 0.156}, "H3": {"Vzz_1e21_V_per_m2": 2.75, "asymmetry": 0.02, "isotope": "2H", "quadrupole_coupling_size_MHz": 0.19, "highest_NQR_line_MHz": 0.143}, "H4": {"Vzz_1e21_V_per_m2": 2.73, "asymmetry": 0.03, "isotope": "2H", "quadrupole_coupling_size_MHz": 0.189, "highest_NQR_line_MHz": 0.143}, "H5": {"Vzz_1e21_V_per_m2": 2.87, "asymmetry": 0.07, "isotope": "2H", "quadrupole_coupling_size_MHz": 0.198, "highest_NQR_line_MHz": 0.152}, "H6": {"Vzz_1e21_V_per_m2": 3.64, "asymmetry": 0.16, "isotope": "2H", "quadrupole_coupling_size_MHz": 0.251, "highest_NQR_line_MHz": 0.198}, "H7": {"Vzz_1e21_V_per_m2": 2.84, "asymmetry": 0.07, "isotope": "2H", "quadrupole_coupling_size_MHz": 0.196, "highest_NQR_line_MHz": 0.151}, "H8": {"Vzz_1e21_V_per_m2": 3.24, "asymmetry": 0.16, "isotope": "2H", "quadrupole_coupling_size_MHz": 0.224, "highest_NQR_line_MHz": 0.177}, "H9": {"Vzz_1e21_V_per_m2": 3.2, "asymmetry": 0.17, "isotope": "2H", "quadrupole_coupling_size_MHz": 0.221, "highest_NQR_line_MHz": 0.176}, "H10": {"Vzz_1e21_V_per_m2": 3.63, "asymmetry": 0.14, "isotope": "2H", "quadrupole_coupling_size_MHz": 0.251, "highest_NQR_line_MHz": 0.197}, "N1": {"Vzz_1e21_V_per_m2": -8.21, "asymmetry": 0.27, "Vzz_axis": "at 74° to the line to its nearest atom, an H", "isotope": "14N", "quadrupole_coupling_size_MHz": 4.06, "highest_NQR_line_MHz": 3.32}, "N2": {"Vzz_1e21_V_per_m2": -8.28, "asymmetry": 0.28, "Vzz_axis": "at 76° to the line to its nearest atom, an H", "isotope": "14N", "quadrupole_coupling_size_MHz": 4.09, "highest_NQR_line_MHz": 3.35}}}, "structure": {"cell": {"a": 11.506, "b": 7.467, "c": 7.603, "beta": 89.79}, "sites": [["C", "4e", 0.0984, 0.1721, 0.3302], ["C", "4e", 0.1572, 0.5563, 0.6036], ["C", "4e", 0.1883, 0.0594, 0.2398], ["C", "4e", 0.2391, 0.6629, 0.5196], ["C", "4e", 0.3046, 0.0664, 0.2939], ["C", "4e", 0.3546, 0.6537, 0.5717], ["C", "4e", 0.3886, 0.5401, 0.7077], ["H", "4e", 0.0128, 0.1514, 0.2725], ["H", "4e", 0.0668, 0.5631, 0.5649], ["H", "4e", 0.0918, 0.1404, 0.4708], ["H", "4e", 0.1188, 0.1848, 0.8219], ["H", "4e", 0.2141, 0.7507, 0.4128], ["H", "4e", 0.2768, 0.2417, 0.4961], ["H", "4e", 0.42, 0.7313, 0.5022], ["H", "4e", 0.4022, 0.1302, 0.5095], ["H", "4e", 0.4397, 0.0987, 0.8167], ["H", "4e", 0.4671, 0.5905, 0.208], ["N", "4e", 0.3414, 0.1824, 0.4266], ["N", "4e", 0.504, 0.5351, 0.7665]], "relaxed_in": "r²SCAN+rVV10", "starting_structure": "a measured one from the Crystallography Open Database"}, "ground_state": {"method": "r²SCAN+rVV10", "program": "dft", "energy_above_hull_meV_per_atom": 105, "magnetic_order": "none"}, "notes_on_the_results": {"notes": ["By Löwdin's projections, N1's p orbital along the axis of Vzz holds 1.71 electrons, and the two across it 1.27 each on average; N2's p orbital along the axis of Vzz holds 1.71 electrons, and the two across it 1.27 each on average. These counts move charge from anions to cations, so they compare only between sites with like neighbours, and to about 0.03 electron. In our tests such counts followed large changes of a gradient, but not always those of about 10%.", "Where the asymmetry is near 1, Vzz's sign and axis say little.", "The remaining notes are on the crystal's structure and ground state.", "Its volume ends 8% smaller than in the measured structure from which it began. The calculation leaves out thermal and zero-point expansion."]}, "run_times": {"this_property": ["r²SCAN+rVV10 single point with electric field gradients (76 atoms, 75 k-points): 34 s on 16 vCPUs (Intel Xeon).", "r²SCAN+rVV10 single point (76 atoms, 75 k-points): 28 s on 16 vCPUs (Intel Xeon).", "Together these used 17 vCPU-minutes."]}}